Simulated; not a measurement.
{"formula": "AgNbO(SeO3)2", "space_group": "Cmcm", "property": "phonon spectrum", "method": {"name": "harmonic phonons by finite displacements in r²SCAN+rVV10", "program": "Our DFT code for the forces and phonopy 4.13 for the interpolation, with our own scripts for the force constants and sums", "known_error": "In our tests of r²SCAN, 11 of 136 crystals with a measured structure had an imaginary mode, and in 7 crystals whose lowest mode was at 20i to 73i cm⁻¹, VASP's lay within 9 cm⁻¹ of it."}, "notes": ["The force constants are from frozen waves at 6 distinct wavevectors, on a superlattice that is at least 13 Å across.", "The LO–TO splitting is from Born charges and ε∞ found by perturbation theory in our DFT code with r²SCAN.", "The zone's boundary is listed only where a wave doubles the cell.", "The dispersion's lines are in the reciprocal axes of the conventional cell, and run from Γ up to the wave that doubles the primitive cell. A point with * is interpolated, which is least sure for the lowest branches, and can make a real mode imaginary. At ζ = 0 the longitudinal modes have their shift for that direction.", "A negative frequency is an imaginary one.", "Wavevectors q are in the reciprocal axes of the conventional cell.", "The remaining notes are on the crystal's structure and ground state.", "r²SCAN+rVV10 puts Cu's and Ag's filled d levels too high, so such a compound's gap is typically 0.8 to 1.5 eV too narrow, and can close."], "caution": "Some of these results are doubtful; see the notes after them.", "structure": {"cell": {"a": 10.691, "b": 7.748, "c": 7.288}, "sites": [["Ag", "4a", 0, 0, 0], ["Nb", "4b", 0, 0.5, 0], ["Se", "8g", 0.2127, 0.2351, 0.25], ["O", "4c", 0, 0.5829, 0.25], ["O", "8g", 0.1462, 0.0406, 0.25], ["O", "16h", 0.1318, 0.3287, 0.0665]], "relaxed_in": "r²SCAN+rVV10", "starting_structure": "a measured one from the Crystallography Open Database"}, "values": {"has_imaginary_modes": true, "most_imaginary_frequency_cm-1": -112, "most_imaginary_at": "Γ", "highest_frequency_cm-1": 915, "optical_frequencies_at_gamma_cm-1": [-112, 37, 45, 50, 60, 62, 73, 80, 82, 87, 118, 128, 130, 133, 143, 152, 172, 174, 176, 177, 185, 201, 204, 211, 213, 217, 228, 251, 267, 275, 302, 306, 317, 321, 355, 355, 357, 367, 376, 386, 388, 393, 400, 414, 422, 425, 426, 433, 472, 478, 552, 552, 599, 634, 668, 674, 691, 790, 825, 847, 856, 864, 915], "frequencies_at_zone_boundary_cm-1": {"q = (1/2, 1/2, 0)": [-109, 34, 38, 39, 48, 53, 54, 59, 79, 79, 87, 91, 103, 122, 125, 127, 128, 144, 149, 157, 174, 180, 183, 190, 197, 201, 206, 211, 224, 235, 251, 259, 273, 295, 313, 327, 334, 346, 348, 364, 382, 384, 386, 387, 398, 400, 407, 427, 428, 440, 441, 471, 498, 552, 573, 590, 630, 656, 695, 728, 810, 844, 854, 861, 878, 911], "q = (1, 0, 0)": [-108, 6, 33, 42, 44, 60, 63, 76, 79, 86, 93, 98, 107, 108, 112, 126, 143, 145, 149, 153, 155, 165, 192, 196, 208, 208, 209, 220, 227, 227, 251, 263, 268, 292, 320, 332, 333, 339, 343, 363, 369, 386, 390, 398, 403, 418, 421, 433, 434, 436, 438, 472, 491, 572, 573, 582, 623, 670, 676, 692, 824, 827, 844, 864, 894, 908], "q = (0, 0, 1/2)": [39, 39, 42, 42, 72, 72, 75, 75, 82, 82, 97, 97, 108, 108, 137, 137, 160, 160, 163, 163, 171, 171, 190, 190, 219, 219, 219, 219, 233, 233, 277, 277, 295, 295, 303, 303, 338, 338, 358, 358, 386, 386, 393, 393, 402, 402, 406, 406, 424, 424, 441, 441, 584, 584, 600, 600, 669, 669, 720, 720, 827, 827, 851, 851, 894, 894], "q = (1, 0, 1/2)": [41, 41, 43, 43, 67, 67, 74, 74, 84, 84, 100, 100, 113, 113, 142, 142, 151, 151, 171, 171, 185, 185, 186, 186, 218, 218, 225, 225, 228, 228, 252, 252, 290, 290, 292, 292, 345, 345, 375, 375, 383, 383, 394, 394, 413, 413, 420, 420, 431, 431, 434, 434, 582, 582, 598, 598, 646, 646, 682, 682, 832, 832, 839, 839, 903, 903], "q = (1/2, 1/2, 1/2)": [42, 42, 47, 47, 54, 54, 63, 63, 82, 82, 106, 106, 130, 130, 141, 141, 153, 153, 171, 171, 173, 173, 187, 187, 204, 204, 221, 221, 238, 238, 260, 260, 293, 293, 299, 299, 340, 340, 376, 376, 381, 381, 392, 392, 397, 397, 420, 420, 430, 430, 438, 438, 582, 582, 600, 600, 661, 661, 680, 680, 832, 832, 849, 849, 897, 897]}, "dispersion_cm-1": {"(ζ, 0, 0)": {"ζ = 0": [-112, 0, 0, 0, 37, 45, 50, 60, 63, 73, 80, 82, 87, 118, 128, 130, 135, 143, 152, 173, 174, 176, 177, 185, 204, 211, 213, 217, 220, 228, 251, 267, 275, 302, 317, 321, 348, 355, 355, 367, 376, 386, 388, 393, 398, 414, 422, 425, 426, 433, 434, 472, 478, 552, 552, 599, 634, 668, 691, 722, 790, 825, 856, 864, 880, 915], "ζ = 1/2*": [-110, 29, 32, 41, 48, 49, 58, 62, 68, 69, 85, 91, 95, 114, 124, 127, 142, 148, 153, 161, 163, 165, 189, 191, 202, 202, 209, 214, 230, 242, 252, 259, 268, 298, 320, 325, 339, 349, 350, 367, 370, 386, 393, 394, 399, 418, 421, 429, 431, 433, 437, 472, 485, 559, 562, 594, 629, 665, 687, 703, 808, 824, 857, 860, 889, 911], "ζ = 1": [-108, 6, 33, 42, 44, 60, 63, 76, 79, 86, 93, 98, 107, 108, 112, 126, 143, 145, 149, 153, 155, 165, 192, 196, 208, 208, 209, 220, 227, 227, 251, 263, 268, 292, 320, 332, 333, 339, 343, 363, 369, 386, 390, 398, 403, 418, 421, 433, 434, 436, 438, 472, 491, 572, 573, 582, 623, 670, 676, 692, 824, 827, 844, 864, 894, 908]}, "(0, ζ, 0)": {"ζ = 0": [-112, 0, 0, 0, 37, 45, 53, 60, 62, 73, 80, 86, 87, 118, 128, 130, 133, 152, 152, 172, 174, 176, 177, 200, 201, 204, 211, 213, 225, 228, 251, 267, 275, 302, 306, 317, 335, 355, 355, 357, 367, 376, 386, 393, 400, 407, 414, 422, 425, 426, 438, 472, 505, 552, 552, 599, 634, 668, 674, 790, 822, 847, 849, 856, 864, 915], "ζ = 1/2*": [-109, 19, 38, 42, 47, 52, 60, 64, 69, 75, 85, 86, 111, 120, 127, 129, 134, 137, 156, 166, 167, 169, 188, 194, 197, 200, 208, 215, 220, 234, 254, 259, 273, 295, 315, 322, 326, 347, 350, 361, 379, 379, 388, 394, 394, 406, 411, 424, 426, 439, 441, 471, 499, 559, 562, 594, 629, 660, 695, 724, 826, 837, 852, 861, 877, 911], "ζ = 1": [-108, 6, 33, 42, 44, 60, 63, 76, 79, 86, 93, 98, 107, 108, 112, 126, 143, 145, 149, 153, 155, 165, 192, 196, 208, 208, 209, 220, 227, 227, 251, 263, 268, 292, 320, 332, 333, 339, 343, 363, 369, 386, 390, 398, 403, 418, 421, 433, 434, 436, 438, 472, 491, 572, 573, 582, 623, 670, 676, 692, 824, 827, 844, 864, 894, 908]}, "(0, 0, ζ)": {"ζ = 0": [0, 0, 0, 20, 45, 50, 60, 60, 62, 73, 80, 82, 96, 118, 130, 133, 143, 152, 172, 174, 175, 176, 177, 185, 201, 211, 213, 217, 228, 251, 265, 267, 275, 302, 306, 321, 325, 355, 355, 357, 367, 386, 388, 393, 399, 400, 414, 422, 426, 433, 472, 478, 528, 552, 599, 634, 668, 674, 691, 790, 790, 825, 847, 856, 864, 915], "ζ = 1/4*": [29, 32, 33, 51, 55, 56, 56, 77, 80, 82, 85, 101, 108, 113, 124, 130, 144, 155, 170, 173, 173, 174, 187, 188, 206, 210, 218, 222, 225, 246, 264, 278, 281, 300, 303, 316, 328, 350, 357, 358, 363, 386, 393, 395, 400, 402, 412, 416, 426, 432, 457, 457, 557, 563, 597, 627, 669, 672, 698, 753, 818, 826, 848, 854, 872, 911], "ζ = 1/2": [39, 39, 42, 42, 72, 72, 75, 75, 82, 82, 97, 97, 108, 108, 137, 137, 160, 160, 163, 163, 171, 171, 190, 190, 219, 219, 219, 219, 233, 233, 277, 277, 295, 295, 303, 303, 338, 338, 358, 358, 386, 386, 393, 393, 402, 402, 406, 406, 424, 424, 441, 441, 584, 584, 600, 600, 669, 669, 720, 720, 827, 827, 851, 851, 894, 894]}}, "density_of_states": {"bin_width_cm-1": 50, "percent_of_modes": [6, 11, 8, 11, 9, 6, 6, 10, 10, 2, 0, 5, 2, 4, 1, 0, 4, 3, 1], "percent_imaginary": 0.5}, "mean_frequency_cm-1": null, "zero_point_energy_meV_per_atom": null, "vibrational_entropy_J_per_K_mol_atoms": null, "isochoric_heat_capacity_J_per_K_mol_atoms": null}, "ground_state": {"method": "r²SCAN+rVV10", "program": "our DFT code", "energy_above_hull_meV_per_atom": 0, "magnetic_order": "none"}, "notes_on_the_results": {"notes": ["There are imaginary modes at 3 of the 6 wavevectors that were calculated. The lowest calculated mode is 112i cm⁻¹ at Γ. It has 76% of its kinetic energy on Nb and 15% on O, and moves the atoms mostly along c. Nb moves furthest. So the crystal would distort at 0 K, unless zero-point motion prevents it. Heat can make such a structure stable, which harmonic phonons can't show.", "The optical frequencies at Γ are without the shift of the longitudinal modes, which takes none above the highest.", "The sums over the modes don't count as values, since they need every mode to be real. With every imaginary mode, which is 0.5% of all, taken as a real one of the same size, the sums over the zone give a mean frequency of 335 cm⁻¹, a zero-point energy of 62.3 meV per atom, and at 298 K an entropy of 24.1 and a heat capacity of 19.5 J/(K·mol of atoms)."]}, "run_times": {"this_property": ["Our DFT code, r²SCAN+rVV10 single point, 92 runs: from 14 s (22 atoms, 128 k-points) to 79 s (44 atoms, 64 k-points) on 16 vCPUs (AMD EPYC), summing to 74 min.", "Our DFT code, r²SCAN DFPT permittivity and Born charges with their ground state (22 atoms, 48 k-points, further k-points of its own for the field's response): 42 s on 16 vCPUs (AMD EPYC).", "phonopy, phonon spectrum and thermal properties from given force constants (22 atoms): 5 s on 4 vCPUs (AMD EPYC).", "phonopy, phonon density of states from given force constants (22 atoms): 3 s on 4 vCPUs (AMD EPYC).", "phonopy, phonon dispersion from given force constants (22 atoms): 2 s on 4 vCPUs (AMD EPYC).", "Together these used 20 vCPU-hours."]}}